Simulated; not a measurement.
{"formula": "Ba4Nb2O9", "space_group": "P6_3/m", "property": "pair of antisites", "of": {"defect": "Ba and Nb on each other's sites", "charge": 0}, "method": {"name": "r²SCAN supercell, relaxed in a fixed cell", "program": "dft", "known_error": "It wasn't checked against measurement; in seven tests a larger cell changed it by up to 0.34 eV, and may change it by more where the two atoms aren't neighbours or leave their sites."}, "notes": ["Only the neutral defect was calculated, though in a crystal with a gap a charged one may cost less.", "An element's sites are numbered in the order in which the structure lists them.", "The remaining notes are on the crystal's structure and ground state.", "In a wide-gap oxide of Ti, V, Nb, Ta, Mo or W, the gap in r²SCAN is typically 0 to 15% below the measured edge of absorption, by our tests."], "values": {"energy_to_exchange_two_nearby_atoms_eV": null}, "structure": {"cell": {"a": 6.09, "c": 16.548}, "sites": [["Ba", "2a", 0, 0, 0.25], ["Ba", "2b", 0, 0, 0], ["Ba", "4f", "1/3", "2/3", 0.1352], ["Nb", "4f", "1/3", "2/3", 0.6591], ["O", "6h", 0.4731, 0.0431, 0.25], ["O", "12i", 0.1102, 0.3554, 0.6088]], "relaxed_in": "r²SCAN", "starting_structure": "a calculated one from the Materials Project"}, "ground_state": {"method": "r²SCAN", "program": "dft", "energy_above_hull_meV_per_atom": 0, "magnetic_order": "none"}, "notes_on_the_results": {"notes": ["Its energy isn't settled. It moves atoms over 5.1 Å away by up to 1.0 Å, so the whole supercell is changing its structure. In a supercell of 90 atoms that repeats every 10.5 Å, the calculation gave 3.97 eV for the exchange of Ba3–Nb (3.54 Å). A lone swap's energy in this crystal may be very different, so nothing here counts as a value. A learned potential (PET-OMat) finds the crystal itself ready to distort, which may be its own error, so DFT started from the undistorted crystal. Other minima weren't looked for, and one may be lower."]}, "run_times": {"this_property": ["The learned potential PET-OMat, relaxations of a supercell with an antisite pair (90 atoms, 3 defect positions): 1.9 min on 16 vCPUs (Intel Xeon).", "r²SCAN relaxation in a fixed cell, 4 runs (90 atoms, 2×2×2 k-mesh): from 6.4 min (7 steps) to 36 min (33 steps) on 16 vCPUs (AMD EPYC), summing to 79 min.", "r²SCAN single point, 7 runs (90 atoms): from 1.9 min (18 k-points) to 5.6 min (2×2×2 k-mesh, spin-polarised) on 16 vCPUs (AMD EPYC), summing to 25 min.", "r²SCAN single point, 2 runs (30 atoms): 10 s (24 k-points) and 14 s (54 k-points) on 4 vCPUs (AMD EPYC).", "Together these used 29 vCPU-hours.", "Its runs, timed or not, include those on the perfect crystal."]}}